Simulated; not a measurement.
{"formula": "SrLa3In2", "space_group": "Pmm2", "property": "electric field gradients and quadrupole couplings", "method": {"name": "r²SCAN", "program": "dft", "known_error": "In our tests on 74 crystals, none a known magnet or with a U, 83 quadrupole couplings lay typically 10% from the measured ones, but small ones can be far off, and in four salts with nearly degenerate d orbitals Fe's Mössbauer splittings were mostly 1.6 to 3 times too large."}, "notes": ["The gradients are for atoms at rest. Vzz is the tensor's principal value of largest size. A coupling is the size of eQVzz/h, for the isotope's tabulated quadrupole moment Q (Stone, IAEA, INDC(NDS)-0833, 2021). A site's number counts its element's sites in the structure's order.", "Spin–orbit coupling is left out, which can move the gradients at and beside In. In our tests it moved some heavy elements' by next to nothing, and Bi's in Bi₂Se₃ by over half.", "The gradients are those of the magnetic state, whose order, uneven filling of the orbitals or slight distortion can give a site a gradient or an asymmetry that the structure's symmetry forbids. Where it makes a site's atoms differ, the largest is given. An NQR line leaves out the hyperfine field of that order, which would split it.", "The remaining notes are on the crystal's structure and ground state.", "The crystal's relaxation began in space group Pmc2_1 with 12 atoms in the primitive cell, and didn't keep that symmetry.", "r²SCAN can give a metal moments that are too large, or that the real one lacks, and can choose the wrong order."], "caution": "Some of these results are doubtful; see the notes after them.", "values": {"sites": {"Sr": {"Vzz_1e21_V_per_m2": 1.84, "asymmetry": 0.06, "isotope": "87Sr", "quadrupole_coupling_size_MHz": 13.5, "highest_NQR_line_MHz": 2.26}, "La1": {"Vzz_1e21_V_per_m2": -6.4, "asymmetry": 0.03, "isotope": "139La", "quadrupole_coupling_size_MHz": 31.9, "highest_NQR_line_MHz": 6.83}, "La2": {"Vzz_1e21_V_per_m2": 3.98, "asymmetry": 0.26, "isotope": "139La", "quadrupole_coupling_size_MHz": 19.8, "highest_NQR_line_MHz": 4.22}, "La3": {"Vzz_1e21_V_per_m2": -6.32, "asymmetry": 0.08, "isotope": "139La", "quadrupole_coupling_size_MHz": 31.5, "highest_NQR_line_MHz": 6.74}, "La4": {"Vzz_1e21_V_per_m2": 3.66, "asymmetry": 0.91, "isotope": "139La", "quadrupole_coupling_size_MHz": 18.2, "highest_NQR_line_MHz": 3.56}, "La5": {"Vzz_1e21_V_per_m2": 6.35, "asymmetry": 0.08, "isotope": "139La", "quadrupole_coupling_size_MHz": 31.6, "highest_NQR_line_MHz": 6.77}, "In1": {"Vzz_1e21_V_per_m2": 1.72, "asymmetry": 0.46, "Vzz_axis": "along a", "isotope": "115In", "quadrupole_coupling_size_MHz": 32.1, "highest_NQR_line_MHz": 5.26}, "In2": {"Vzz_1e21_V_per_m2": 3.38, "asymmetry": 0.39, "Vzz_axis": "along b (towards a neighbouring La)", "isotope": "115In", "quadrupole_coupling_size_MHz": 63.2, "highest_NQR_line_MHz": 10.4}, "In3": {"Vzz_1e21_V_per_m2": -1.8, "asymmetry": 0.51, "Vzz_axis": "along a", "isotope": "115In", "quadrupole_coupling_size_MHz": 33.5, "highest_NQR_line_MHz": 5.47}, "In4": {"Vzz_1e21_V_per_m2": 1.42, "asymmetry": 0.89, "Vzz_axis": "along b (towards a neighbouring La)", "isotope": "115In", "quadrupole_coupling_size_MHz": 26.5, "highest_NQR_line_MHz": 4.12}}}, "structure": {"cell": {"a": 5.704, "b": 7.221, "c": 9.891}, "sites": [["Sr", "2g", 0, 0.2485, 0], ["La", "1a", 0, 0, 0.3382], ["La", "1b", 0, 0.5, 0.6655], ["La", "1c", 0.5, 0, 0.8219], ["La", "1d", 0.5, 0.5, 0.1621], ["La", "2h", 0.5, 0.2724, 0.494], ["In", "1a", 0, 0, 0.665], ["In", "1b", 0, 0.5, 0.3316], ["In", "1c", 0.5, 0, 0.1634], ["In", "1d", 0.5, 0.5, 0.829]], "relaxed_in": "r²SCAN", "starting_structure": "a calculated one from the Alexandria database"}, "ground_state": {"method": "r²SCAN", "program": "dft", "energy_above_hull_meV_per_atom": 4, "magnetic_order": "ferromagnetic"}, "notes_on_the_results": {"notes": ["By Löwdin's projections, In1's p orbital along the axis of Vzz holds 0.80 electrons, and the two across it 0.85 each on average; In2's p orbital along the axis of Vzz holds 0.82 electrons, and the two across it 0.82 each on average; In3's p orbital along the axis of Vzz holds 0.86 electrons, and the two across it 0.83 each on average. These counts move charge from anions to cations, so they compare only between sites with like neighbours, and to about 0.03 electron. In our tests an imbalance of under 0.2 electron followed the gradient poorly.", "At Sr, La1, La2, La3, La4 and La5, a coarser mesh of k-points may change the gradient by up to a quarter, or by 0.04 × 10²¹ V/m² where it is small.", "Where the asymmetry is near 1, Vzz's sign and axis say little."]}, "run_times": {"this_property": ["r²SCAN single point with electric field gradients, 2 runs (24 atoms, spin-polarised): 5.4 min (120 k-points) and 9.8 min (240 k-points) on 16 vCPUs (AMD EPYC).", "r²SCAN single point (24 atoms, 112 k-points, spin-polarised): 6.0 min on 16 vCPUs (AMD EPYC).", "Together these used 5.6 vCPU-hours."]}}